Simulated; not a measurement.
{"formula": "InAlS2", "space_group": "C2/m", "property": "effective masses", "method": {"name": "r²SCAN+rVV10 without spin–orbit coupling or phonons, as the bare bands' conductivity masses, averaged over each edge's carriers at 300 K", "program": "The DFT code and BoltzTraP2 26.3.1", "known_error": "In our tests against HSE06 with spin–orbit coupling, r²SCAN's mean masses were 8% off for the electrons of 12 semiconductors and 13% off for the holes of nine, which were mostly too light."}, "notes": ["A carrier's mass is the harmonic mean over directions.", "The distance to the next band is the least at one k-point, among the states within 0.1 eV of the edge.", "Spin–orbit coupling on its heavy atoms can change the masses markedly.", "Coordinates of k are in the reciprocal axes of the conventional cell."], "caution": "The crystal's structure or ground state is in some doubt; see the notes after the results.", "structure": {"cell": {"a": 6.123, "b": 12.305, "c": 5.89, "beta": 119.08}, "sites": [["In", "4g", 0, 0.1948, 0], ["Al", "4i", 0.4801, 0, 0.736], ["S", "4h", 0, 0.3599, 0.5], ["S", "4i", 0.1812, 0, 0.8548]], "relaxed_in": "r²SCAN+rVV10", "starting_structure": "a calculated one from the Alexandria database"}, "values": {"electron_mass_mₑ": 0.29, "electron_masses_by_direction_mₑ": {"at 12° from a": 0.14, "along b": 0.39, "at 12° from the normal to the ab plane": 1.9}, "electron_density_of_states_mass_mₑ": 0.43, "effective_density_of_conduction_states_at_300_K_per_cm3": 7.2e+18, "conduction_bottom_at": "zone-boundary point k = (0, 1, 0.5)", "distance_to_the_next_conduction_band_eV": 1.68, "hole_mass_mₑ": 0.38, "hole_masses_by_direction_mₑ": {"at 2° from the normal to the bc plane": 0.21, "at 2° from c": 0.38, "along b": 1.7}, "hole_density_of_states_mass_mₑ": 0.51, "effective_density_of_valence_states_at_300_K_per_cm3": 9.1e+18, "valence_top_at": "zone-boundary point k = (0, 0, 0.5)", "distance_to_the_next_valence_band_eV": 1.5}, "ground_state": {"method": "r²SCAN+rVV10", "program": "dft", "energy_above_hull_meV_per_atom": 78, "magnetic_order": "none"}, "notes_on_the_results": {"notes": ["The remaining notes are on the crystal's structure and ground state.", "The crystal's relaxation began in space group P-1 with 8 atoms in the primitive cell, and ended within 0.03 Å of the higher symmetry of space group C2/m.", "The crystal lies 78 meV per atom above another structure of this formula, one from OQMD in space group I4/mcm.", "At its size, the gap in r²SCAN+rVV10 is typically 20 to 40% too narrow, by our tests, and can be under half the real one."]}, "run_times": {"this_property": ["r²SCAN+rVV10 single point with band energies, 5 runs (8 atoms, 150 k-points): from 8 s (bands at 148 k-points) to 12 s (bands at 275 k-points) on 16 vCPUs (AMD EPYC), summing to 48 s.", "BoltzTraP2, band interpolation and Boltzmann transport (8 atoms, 2 bands, 653 irreducible k-points): 9 s on 4 vCPUs (AMD EPYC).", "Together these used 13 vCPU-minutes."]}}